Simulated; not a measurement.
{"formula": "NaTlSn2F6", "space_group": "R3", "property": "relaxed structure and formation energy", "method": {"name": "r²SCAN+rVV10", "program": "our DFT code", "known_error": "On layered crystals in our tests, it missed measured formation enthalpies by 0.08 eV per atom and volumes by 1.9% on average; but in 131 F-rich crystals, r²SCAN+rVV10, mostly without a U, made every volume smaller than the measured one, by 6% on average. Its competing phases and elements may have used any of our builds. Put on one zero, their energies agreed within 0.13 meV per atom in nine of ten, but about one magnetic run in fifty ended in another state."}, "notes": ["A learned potential took the relaxation's first steps, and DFT finished it. No distortion of lower symmetry was looked for, except any that an order of spins or orbitals brings, so the crystal may be unstable against one.", "The values with spin–orbit coupling rest on a further run, with no atom moved. All the others leave it out. In our tests on six compounds, our DFT code and VASP differed by 0.01 eV per atom on average in the coupling's effect on the formation energy.", "The hull is built from a list of measured and predicted phases of these elements, in the same method. Most of those were relaxed by a learned potential and then loosely by DFT, which in a few left the potential's cell as it was.", "Without spin–orbit coupling, which lowers free atoms of Tl, Pb, Bi and Po, the cohesive energy is too high.", "A label such as Sn1 counts that element's sites, in the structure's order.", "The formation energy is relative to bcc Na, hcp Tl, grey Sn and F₂ molecules.", "Our list of phases has no other structure of this formula, so none was compared.", "Without spin–orbit coupling, the gap in r²SCAN+rVV10 of a halide of Tl or Pb is typically about 10% too narrow.", "With spin–orbit coupling a gap in r²SCAN+rVV10 is usually too narrow, so it needn't be nearer the real one than the gap without."], "structure": {"cell": {"a": 6.191, "c": 17.25}, "sites": [["Na", "3a", 0, 0, 0], ["Tl", "3a", 0, 0, 0.4191], ["Sn", "3a", 0, 0, 0.2031], ["Sn", "3a", 0, 0, 0.6544], ["F", "9b", 0.0401, 0.4578, 0.3953], ["F", "9b", 0.1295, 0.7511, 0.9453]], "relaxed_in": "r²SCAN+rVV10", "before_relaxation": {"source": "a calculated one from the Alexandria database", "space_group": "R3", "cell": {"a": 6.374, "c": 17.571}, "sites": [["Na", "3a", 0, 0, 0], ["Tl", "3a", 0, 0, 0.4226], ["Sn", "3a", 0, 0, 0.2055], ["Sn", "3a", 0, 0, 0.6641], ["F", "9b", 0.0341, 0.449, 0.4026], ["F", "9b", 0.1144, 0.735, 0.9461]]}}, "values": {"formation_energy_eV_per_atom": -2.426, "energy_above_hull_meV_per_atom": 48, "cohesive_energy_eV_per_atom": 4.0, "band_gap_eV": 3.45, "gap_is_direct": false, "least_direct_gap_eV": 3.83, "density_g_per_cm3": 5.04, "volume_Å3_per_atom": 19.09, "magnetic_order": "none", "formation_energy_with_spin_orbit_eV_per_atom": -2.401, "band_gap_with_spin_orbit_eV": 3.25, "least_direct_gap_with_spin_orbit_eV": 3.61, "dimensions_of_bonding": 2, "is_polar": true, "nearest_neighbours_Å": {"Sn–F": 2.06, "Na–F": 2.27, "Tl–F": 2.75}, "neighbours": {"Na": "6 F (3 at 2.27 and 3 at 2.30 Å) [NaF₆ octahedron, angles 77 to 104°]", "Tl": "6 F (3 at 2.75 and 3 at 2.90 Å)", "Sn1": "3 F at 2.06 Å [SnF₃ trigonal pyramid]", "Sn2": "6 F (3 at 2.06 and 3 at 2.83 Å) [SnF₃ trigonal pyramid]", "F1": "1 Sn at 2.06 Å, 1 Na at 2.30 Å and 1 Tl at 2.75 Å", "F2": "2 Sn at 2.06 and 2.83 Å, 1 Na at 2.27 Å and 1 Tl at 2.90 Å"}, "shortest_distances_of_other_pairs_Å": {"Na–Sn": 3.5, "Tl–Sn": 3.73, "Na–Tl": 3.87}, "lowest_mixture_of_other_formulas": [{"formula": "TlSnF3", "space_group": "Cc", "share_of_atoms": 0.5, "formation_energy_eV_per_atom": -2.258, "structure_is_from": "the Materials Project"}, {"formula": "Na4Sn3F10", "space_group": "C2/c", "share_of_atoms": 0.34, "formation_energy_eV_per_atom": -2.724, "structure_is_from": "the Materials Project"}, {"formula": "NaSn2F5", "space_group": "P4_2/nbc", "share_of_atoms": 0.16, "formation_energy_eV_per_atom": -2.615, "structure_is_from": "the Materials Project"}], "energy_above_that_mixture_meV_per_atom": 48}, "notes_on_the_results": {"notes": ["Through its 6 F, Na shares edges with 3 Tl and 3 Sn, and corners with 3 Sn. Through its 6 F, Tl shares a face with 1 Sn, and edges with 3 Na and 3 Sn. Through its 3 F, Sn1 shares a face with 1 Tl, and corners with 3 Na and 3 Sn (Sn–F–Sn 114°). Through its 6 F, Sn2 shares edges with 3 Na and 3 Tl, and corners with 3 Sn (Sn–F–Sn 114°).", "The strongest bonds, judged by their lengths, form layers, and the shortest contact between those is Sn–F at 3.18 Å.", "No moments survive from a start with parallel spins.", "The band gap is indirect, from Γ to a point near k = (0.28, 0.41, 0.51). The least direct gap lies at a point near k = (0.24, 0.38, 0.8). Here k is in the reciprocal axes of the conventional cell."]}, "run_times": {"relaxation_and_ground_state": ["The learned potential PET-MAD, first guess at the structure, which DFT may not use (10 atoms): 13 s on 4 vCPUs (AMD EPYC).", "Our DFT code, r²SCAN+rVV10 single point, 2 runs (10 atoms): 11 s (50 k-points) and 17 s (4×4×4 k-mesh, spin-polarised) on 4 vCPUs (Intel Xeon).", "Our DFT code, r²SCAN+rVV10 relaxation, 2 runs (10 atoms): 11 s (6×6×6 k-mesh, 2 steps) and 19 s (4×4×4 k-mesh, 9 steps) on 16 vCPUs (Intel Xeon).", "Our DFT code, r²SCAN+rVV10 single point with band energies (10 atoms, 4×4×4 k-mesh, bands at 69 k-points): 6 s on 16 vCPUs (Intel Xeon).", "Our DFT code, r²SCAN+rVV10 single point with band energies, 2 runs (10 atoms, 4×4×4 k-mesh): 15 s (bands at 30 k-points) and 19 s (bands at 33 k-points) on 4 vCPUs (Intel Xeon).", "Our DFT code, r²SCAN+rVV10+SOC single point with band energies, 2 runs (10 atoms, 50 k-points): 14 s (bands at 12 k-points) and 18 s (with a search for the band edges over many further k-points) on 16 vCPUs (Intel Xeon).", "Together these used 23 vCPU-minutes."]}}